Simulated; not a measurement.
{"formula": "InAs", "space_group": "F-43m", "property": "point defect", "of": {"defect": "Sc on In's site"}, "method": {"name": "r²SCAN+rVV10 supercell at one k-point, searched from several starting structures in PBEsol, corrected for its size, and set against HSE06's band edges, with the energies of the states that are stable or nearly so from a larger supercell of 128 atoms", "program": "VASP 6.6.1, with our DFT code for the band edges and the permittivity, and pydefect 0.10.1 for the correction", "known_error": "This sort of defect wasn't checked systematically, but donors' levels deeper than 0.1 eV were 0.4 eV from measured ones on average, and anion vacancies' 0.6 eV; formation energies were 0.5 eV off for Schottky and Frenkel pairs, nearly all in halides, and a like calculation of neutral oxygen vacancies was 0.8 eV off; those tests had no larger supercell. This method failed a later check on impurities in Ge, which was that check's only host with a gap under 1 eV. It missed 7 of 21 measured levels, and we allowed at most a fifth. With each missed one put at a band edge, it was off by 24% of the gap on average, and a guess of mid-gap by 23%. That leaves out 9 more, which it hadn't settled or hadn't been run for. This method failed a later check on 3d metals on a host atom's site, though it would have passed without the cases in Ge. It missed 8 of 35 measured levels, and we allowed at most a fifth. With each missed one put at a band edge, it was off by 19% of the gap on average, and a guess of mid-gap by 23%. That leaves out 10 more, which it hadn't been run for. Of the 19 in hosts other than Ge it missed 1, and was off by 10%, against that guess's 24%."}, "notes": ["Charges from +2 to −2 were calculated, in a supercell of 54 atoms whose images lie 12.9 Å apart. There, at one mean-value k-point, away from Γ, VASP relaxed 16 defect structures with PBEsol, and then, with r²SCAN+rVV10, the best at each charge that the defect held. A relaxation stops, often at its first step in the second functional, once it is predicted to gain under 4 meV more in the first or 8 meV in the second, and that gain is counted. One that runs out of steps may have up to 50 meV left. The size correction (after Kumagai and Oba) uses a static permittivity of 14.9, from our DFT code's perturbation theory with r²SCAN. That functional gives this crystal a direct gap of only 0.15 eV, so the permittivity is a rough one, from a coarse k-mesh that avoids the points of high symmetry.", "Where Sc has a partly filled d or f shell, its levels are less sure, since r²SCAN misplaces such a shell.", "An electron that might trap itself beside it wasn't sought. Only the nearest neighbours are listed, so longer bonds may be left out."], "caution": "Some of these results are doubtful; see the notes after them.", "structure": {"cell": {"a": 6.082}, "sites": [["In", "4a", 0, 0, 0], ["As", "4c", 0.25, 0.25, 0.25]], "relaxed_in": "r²SCAN+rVV10", "starting_structure": "a measured one from the Crystallography Open Database"}, "values": {"host_band_gap_eV": 0.43, "stable_charges": [0], "transition_levels": [], "formation_energy_with_fermi_level_at_valence_band_top_eV": {"0": 1.26}, "formation_energy_with_fermi_level_in_mid_gap_eV": 1.26, "growth_for_these_energies": {"favours_the_defect": "most", "chemical_potentials_from_elements_at_0_K_eV": {"Sc": -2.5, "In": 0.0}, "in_equilibrium_with": ["solid ScAs from the Materials Project"]}}, "ground_state": {"method": "r²SCAN+rVV10", "program": "our DFT code", "energy_above_hull_meV_per_atom": 0, "magnetic_order": "none"}, "notes_on_the_results": {"notes": ["Aligned by the mean electrostatic potential, HSE06's valence-band top lies 0.14 eV below r²SCAN+rVV10's, and its conduction-band bottom 0.16 eV above r²SCAN+rVV10's, whose gap is 0.13 eV with the supercell's settings. Unless it is said below, a deep level stays put while those edges move, so its depth changes by that edge's shift.", "With r²SCAN+rVV10, VASP also relaxed the states that are stable or nearly so in a larger supercell, of 128 atoms whose images lie 17.2 Å apart, and corrected them likewise. That changed their energies by +0.01 eV at 0. The results include those changes, while the structures and any other state's energy are the first cell's. Counting from the valence-band top, the first cell alone gave no level in the gap.", "The defect is neutral at every Fermi level, with no level in the gap.", "At a charge of 0, it has 4 As at 2.63 Å, where In had 4 As at 2.63 Å.", "With the Fermi level at the valence-band top, the formation energy is 2.80 eV at a charge of +2. By these runs that charge is never stable, and in a larger cell the defect may not keep it.", "The functionals r²SCAN+rVV10, HSE06 and DD-RSH-CAM agree that this defect stays neutral, with no donor or acceptor level. These results aren't independent: each hybrid starts from r²SCAN+rVV10's structures and spins and tries no other charge, and r²SCAN+rVV10 takes HSE06's band edges.", "Across a series of dopants on In's site in this crystal, r²SCAN+rVV10 and HSE06 only partly agree on the trend of the levels that both give as values. Among 14 dopants, 27 pairs of those levels have the same charges and lie at least 5% of the gap apart in some functional, and both put 20 of these pairs in the same order. That leaves out any level that one of them doesn't settle, on which they may agree less. On whether a dopant can turn positive, negative, both or neither anywhere in the gap, they agree for 20 of the 21 whose stable charges both give. DD-RSH-CAM has too few of those levels to be compared.", "The remaining notes are on the crystal's structure and ground state.", "In r²SCAN+rVV10, a gap as narrow as this crystal's is often half the real one, or less."]}, "run_times": {"this_property": ["Our DFT code, r²SCAN single point, 2 runs (2 atoms): 2 s (6×6×6 k-mesh) and 6 s (9×9×9 k-mesh) on 4 vCPUs (AMD EPYC 9R45).", "Our DFT code, r²SCAN single point with band energies, 4 runs (2 atoms, 7×7×7 k-mesh): from 3 s (bands at 2 k-points) to 5 s (bands at 4 k-points) on 4 vCPUs, summing to 16 s.", "Our DFT code, HSE06 single point with band energies, 2 runs (2 atoms, 7×7×7 k-mesh): 5 s (bands at 1 k-point) and 17 s (bands at 2 k-points) on 16 vCPUs (AMD EPYC).", "Our DFT code, r²SCAN DFPT permittivity and Born charges with their ground state (2 atoms, 5×5×5 k-mesh): 16 s on 4 vCPUs (Intel Xeon Platinum 8488C).", "Our DFT code, r²SCAN DFPT Γ-point phonons with their ground state (2 atoms, 5×5×5 k-mesh): 31 s on 4 vCPUs (Intel Xeon Platinum 8259CL).", "pydefect, finite-size charge corrections, 13 runs: 2 to 3 s each on 4 vCPUs (AMD EPYC), summing to 34 s.", "Its runs, timed or not, include those on the perfect crystal, and any on an element, but not those behind its hull of competing phases."]}}